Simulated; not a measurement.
{"material": "amorphous SiO₂/largely crystalline HfO₂ with an oxide layer of 75% La and 25% Tc", "family": "dipole layers between amorphous silica and largely crystalline hafnia", "design": {"dopant": "La", "codopant": "Tc", "share": 25}, "added_cations_1e14_per_cm2": {"La": 5.44, "Tc": 1.81}, "method": "Learned potentials made this structure. NEP89 quenched the two films, and PET-MAD relaxed them, and then, with every mass set to 25 u, melted the middle of the stack at 5000 K, held it at 3200 K for 4.5 ps, cooled it to 1400 K in 9 ps and then to 100 K, and relaxed it. r²SCAN at 500 eV (PAW, Γ point, dipole correction) then relaxed it for up to 12 steps, towards 0.12 eV/Å. Atoms tagged 0 stayed where the potentials put them, and those tagged 2 moved as one body. The undoped stacks' and crystalline oxides' values were calculated beforehand in the DFT code, with the same PAW files. A threshold shift is the vacuum step of a blank, which is the same stack with a layer of HfO₂, less this stack's. In trials with Tc alone, no chain of bonds joined the silica to the hafnia in 8 of 11 cells. The shift of such a cell is that of two separate faces with the oxide between them, and not of a bonded gate stack.", "check_against_measurements": "This method missed its check: for six elements, differences between mean shifts were 0.32 V off, where 0.25 was allowed and predicting no change gives 0.44. That supports a large change's direction, and not its size. The other quantities are unchecked. No measured shift was compared for Tc.", "limits": "There is no silicon channel, gate metal or fixed charge, and the layer was put at the interface by hand. The potentials have no explicit long-range electrostatics. PET-MAD's energies favour large dipoles more than r²SCAN's do, so it probably exaggerates differences between layers. The slab's free faces can set its gap. The melt's height is fixed by an assumed volume for each oxide, which the added thickness mostly repeats.", "note": "This is one small glass. Its step scatters from glass to glass by 0.6 to 1.2 V, depending on the layer, so only the mean of many is a prediction. A state's shares are as the DFT code divides it among the atoms, and another division would give other shares.", "zero_of_the_shifts": "The blank only adds HfO₂ to HfO₂, which should shift nothing, yet its vacuum step lies 0.26 ± 0.05 V from that of the stack with no layer, for an unknown cause. So the zero of these shifts is unsure by about that much, and those from the blank were mostly more negative than the measured ones.", "threshold_shift_of_all_cells_V": {"mean": -0.511, "standard_error": 0.071, "cells": 113, "mean_from_the_stack_with_no_layer": -0.247}, "r2SCAN": {"vacuum_step_hafnia_less_silica_eV": -0.472, "slab_gap_eV": 2.222, "highest_filled_state_shares": {"Si": 0.0, "O": 0.93, "Hf": 0.07, "La": 0.0, "Tc": 0.0}, "lowest_empty_state_shares": {"Si": 0.0, "O": 0.5, "Hf": 0.01, "La": 0.01, "Tc": 0.48}, "threshold_shift_V": -0.933, "largest_force_left_eV_per_angstrom": 1.099, "dopants": {"La": {"effective_coordination_number": 5.52, "oxygen_bond_angstrom": 2.419, "share_of_its_oxygens_on_Si": 0.36, "share_of_its_oxygens_on_Hf": 0.54}, "Tc": {"effective_coordination_number": 3.99, "oxygen_bond_angstrom": 1.715, "share_of_its_oxygens_on_Si": 0.0, "share_of_its_oxygens_on_Hf": 0.25}}, "Si_O_Si_bridges": 43, "oxygens_on_one_Si": 9, "O_O_bonds": 0}, "structure_from_the_learned_potentials": {"cell_angstrom": [10.5, 10.5, 30.0], "elements": "Si O Si O O Si Si O Si O O O O Si O Si O O O O Si O Si O O Si Si Si O O O O Si O O Si O O O Si O O O Si O Si O O O O O O O Si Si O O O O O O O Si Si Si O Si O O Si O O O Hf O O O Hf Hf O Hf O O O O O O O O O O Hf O O O Hf O O O Hf O O O O O Hf O O O Hf O Hf O Hf Hf O Hf O O O O O Hf Hf O Hf Hf O O O Hf O Hf Hf O O Hf O O O Hf O Hf Hf La O La La O O La O O O O O O O Tc O O La O O Tc O O La", "tags": "000011000110111111111010000111101010110101001101010011001110000000001100122111212212122122211111112122112221221221221211122211112212211221222111111111111111111111111111", "positions_angstrom": [[4.75, 7.036, 8.683], [2.42, 5.132, 5.938], [0.911, 1.338, 6.202], [9.968, 1.146, 5.433], [8.171, 0.776, 12.087], [7.654, 5.917, 9.318], [4.015, 5.354, 6.315], [6.361, 6.863, 8.893], [9.177, 10.267, 5.866], [9.775, 8.349, 12.175], [5.724, 10.376, 11.668], [8.077, 5.046, 8.036], [0.841, 1.261, 15.29], [4.265, 0.368, 11.116], [7.707, 4.764, 10.492], [0.663, 8.138, 13.057], [2.223, 4.435, 10.717], [3.471, 10.274, 15.757], [4.536, 0.93, 9.558], [0.946, 8.832, 9.992], [1.325, 4.676, 9.411], [4.184, 5.686, 7.924], [3.391, 8.019, 11.454], [8.884, 2.545, 8.148], [4.571, 6.675, 5.527], [6.017, 2.934, 6.29], [1.333, 4.062, 6.531], [7.179, 0.09, 11.039], [9.875, 5.517, 12.024], [5.809, 6.835, 14.596], [3.294, 9.585, 11.115], [9.097, 10.41, 7.506], [9.276, 4.473, 10.996], [2.568, 8.235, 5.546], [3.751, 1.557, 12.022], [8.727, 3.839, 7.175], [1.182, 9.513, 13.731], [7.074, 1.086, 9.746], [7.56, 3.459, 6.086], [8.463, 7.896, 11.334], [10.188, 4.301, 6.538], [4.446, 9.764, 18.358], [1.618, 2.688, 5.696], [0.97, 7.788, 8.899], [1.337, 6.261, 8.987], [9.568, 1.436, 11.573], [4.386, 8.223, 7.623], [0.135, 1.085, 12.728], [6.209, 0.022, 7.542], [9.842, 0.972, 10.02], [0.701, 8.116, 7.364], [10.209, 9.089, 5.346], [9.349, 3.02, 11.685], [0.19, 0.262, 14.164], [6.171, 10.5, 5.912], [0.667, 1.459, 7.802], [8.718, 6.986, 9.98], [5.545, 5.355, 12.324], [3.886, 7.234, 10.066], [5.818, 1.536, 5.451], [7.659, 10.104, 5.336], [1.819, 3.884, 8.052], [4.148, 8.184, 6.0], [5.887, 1.155, 8.652], [1.2, 8.951, 6.06], [4.926, 4.071, 5.898], [9.696, 1.158, 8.392], [5.078, 9.391, 5.411], [3.198, 3.791, 13.402], [5.806, 6.78, 12.953], [1.77, 10.483, 6.072], [5.759, 2.565, 7.861], [4.64, 0.644, 20.706], [4.622, 2.456, 24.239], [0.622, 9.46, 22.651], [7.017, 9.545, 18.879], [1.388, 2.807, 18.414], [5.734, 6.169, 20.542], [7.288, 7.706, 23.137], [6.322, 4.649, 16.398], [4.625, 5.955, 24.238], [3.479, 0.707, 24.661], [1.854, 0.74, 21.015], [5.921, 7.704, 24.609], [2.651, 6.222, 14.965], [0.624, 5.958, 22.651], [5.872, 9.458, 22.653], [6.166, 9.503, 16.057], [0.669, 4.206, 24.606], [8.398, 2.456, 22.848], [8.4, 5.956, 22.846], [4.278, 6.078, 15.927], [1.56, 7.617, 20.957], [6.656, 4.294, 20.903], [3.996, 5.692, 19.675], [0.067, 2.642, 16.78], [7.184, 0.609, 21.056], [9.458, 1.446, 17.869], [8.728, 4.206, 24.659], [0.483, 5.726, 20.526], [5.87, 2.457, 22.652], [3.48, 7.707, 24.66], [4.604, 7.789, 12.492], [3.746, 7.301, 17.315], [0.619, 2.455, 22.648], [9.874, 2.455, 24.236], [3.478, 4.207, 24.664], [4.471, 7.978, 20.474], [5.92, 4.205, 24.608], [9.876, 9.455, 24.239], [7.121, 2.182, 19.07], [9.873, 5.955, 24.236], [0.672, 0.707, 24.608], [8.398, 0.562, 19.302], [2.037, 4.206, 23.135], [3.15, 9.457, 22.849], [3.016, 4.181, 18.786], [5.872, 5.956, 22.651], [7.05, 7.762, 20.985], [5.129, 1.526, 16.814], [7.966, 4.733, 14.152], [8.73, 0.708, 24.663], [4.624, 9.456, 24.238], [7.287, 0.706, 23.138], [9.893, 3.94, 20.359], [0.725, 9.608, 20.473], [8.173, 7.782, 18.858], [1.923, 4.156, 20.894], [3.147, 2.457, 22.85], [3.151, 5.955, 22.849], [5.754, 2.274, 20.543], [5.92, 0.708, 24.61], [2.037, 0.706, 23.134], [2.979, 7.596, 19.159], [9.918, 0.93, 20.547], [8.399, 9.457, 22.855], [2.039, 7.706, 23.135], [1.8, 9.149, 18.894], [8.73, 7.703, 24.663], [0.671, 7.708, 24.607], [7.286, 4.206, 23.135], [1.581, 5.962, 18.766], [5.716, 9.566, 20.524], [0.75, 2.42, 20.471], [8.091, 4.286, 18.795], [10.256, 4.353, 9.674], [1.299, 5.025, 13.202], [0.652, 6.138, 16.462], [0.142, 7.133, 14.249], [9.752, 4.416, 17.182], [3.134, 2.474, 15.1], [1.105, 3.904, 15.398], [8.859, 7.512, 16.975], [1.974, 7.486, 12.203], [9.488, 9.192, 19.533], [3.566, 4.372, 16.851], [4.336, 2.985, 19.413], [9.368, 6.402, 19.666], [4.835, 10.34, 16.782], [6.738, 6.282, 18.813], [7.334, 7.401, 12.483], [4.345, 3.689, 11.444], [7.788, 9.175, 10.613], [8.167, 2.555, 15.791], [7.063, 3.695, 15.136], [5.793, 2.931, 14.254], [9.305, 10.105, 14.668], [8.168, 8.242, 14.94]]}, "structure_after_r2SCAN": {"cell_angstrom": [10.5, 10.5, 30.0], "elements": "Si O Si O O Si Si O Si O O O O Si O Si O O O O Si O Si O O Si Si Si O O O O Si O O Si O O O Si O O O Si O Si O O O O O O O Si Si O O O O O O O Si Si Si O Si O O Si O O O Hf O O O Hf Hf O Hf O O O O O O O O O O Hf O O O Hf O O O Hf O O O O O Hf O O O Hf O Hf O Hf Hf O Hf O O O O O Hf Hf O Hf Hf O O O Hf O Hf Hf O O Hf O O O Hf O Hf Hf La O La La O O La O O O O O O O Tc O O La O O Tc O O La", "tags": "000011000110111111111010000111101010110101001101010011001110000000001100122111212212122122211111112122112221221221221211122211112212211221222111111111111111111111111111", "positions_angstrom": [[4.75, 7.036, 8.683], [2.42, 5.132, 5.938], [0.911, 1.338, 6.202], [9.968, 1.146, 5.433], [8.221, 0.748, 12.06], [7.687, 5.95, 9.284], [4.015, 5.354, 6.315], [6.361, 6.863, 8.893], [9.177, 10.267, 5.866], [9.804, 8.318, 11.964], [5.798, 10.307, 11.558], [8.077, 5.046, 8.036], [1.276, 0.848, 15.056], [4.326, 0.366, 11.114], [7.883, 4.846, 10.485], [0.753, 8.046, 12.741], [2.426, 4.357, 10.639], [3.755, 9.678, 15.112], [4.544, 0.992, 9.581], [0.939, 8.884, 9.941], [1.415, 4.654, 9.426], [4.184, 5.686, 7.924], [3.409, 8.068, 11.346], [8.884, 2.545, 8.148], [4.571, 6.675, 5.527], [6.017, 2.934, 6.29], [1.333, 4.062, 6.531], [7.249, 0.142, 10.954], [10.188, 5.541, 11.787], [5.996, 6.387, 13.964], [3.3, 9.65, 11.075], [9.097, 10.41, 7.506], [9.428, 4.456, 10.938], [2.568, 8.235, 5.546], [3.917, 1.536, 12.132], [8.727, 3.839, 7.175], [1.364, 9.413, 13.301], [7.065, 1.226, 9.747], [7.56, 3.459, 6.086], [8.553, 8.025, 10.996], [10.188, 4.301, 6.538], [4.835, 9.283, 17.713], [1.618, 2.688, 5.696], [0.97, 7.788, 8.899], [1.329, 6.258, 9.044], [9.612, 1.449, 11.564], [4.386, 8.223, 7.623], [0.244, 1.062, 12.617], [6.209, 0.022, 7.542], [9.84, 0.993, 10.005], [0.701, 8.116, 7.364], [10.209, 9.089, 5.346], [9.337, 3.033, 11.706], [0.403, 0.075, 13.937], [6.171, 10.5, 5.912], [0.667, 1.459, 7.802], [8.815, 7.071, 9.699], [5.604, 5.659, 11.394], [3.826, 7.344, 9.952], [5.818, 1.536, 5.451], [7.659, 10.104, 5.336], [1.819, 3.884, 8.052], [4.148, 8.184, 6.0], [5.887, 1.155, 8.652], [1.2, 8.951, 6.06], [4.926, 4.071, 5.898], [9.696, 1.158, 8.392], [5.078, 9.391, 5.411], [4.028, 4.179, 13.357], [5.891, 6.799, 12.418], [1.77, 10.483, 6.072], [5.759, 2.565, 7.861], [5.221, 0.285, 20.03], [5.26, 2.097, 23.544], [1.26, 9.101, 21.955], [7.537, 9.249, 18.2], [1.977, 2.504, 17.785], [6.342, 5.767, 19.871], [7.926, 7.347, 22.441], [7.07, 4.06, 15.852], [5.262, 5.596, 23.542], [4.117, 0.348, 23.965], [2.44, 0.347, 20.261], [6.559, 7.346, 23.913], [2.626, 6.15, 14.762], [1.262, 5.599, 21.955], [6.51, 9.1, 21.957], [6.455, 9.026, 15.353], [1.307, 3.847, 23.91], [9.036, 2.097, 22.152], [9.038, 5.598, 22.15], [4.434, 5.583, 15.117], [2.221, 7.3, 20.298], [7.284, 3.914, 20.227], [4.616, 5.315, 19.041], [0.629, 2.524, 16.185], [7.803, 0.27, 20.359], [9.88, 1.523, 17.332], [9.366, 3.848, 23.963], [1.123, 5.382, 19.866], [6.507, 2.099, 21.956], [4.118, 7.348, 23.964], [4.654, 7.846, 12.351], [4.468, 6.778, 16.682], [1.257, 2.096, 21.952], [10.512, 2.096, 23.54], [4.116, 3.848, 23.968], [5.136, 7.599, 19.822], [6.558, 3.846, 23.913], [10.514, 9.096, 23.543], [7.582, 1.825, 18.364], [10.511, 5.596, 23.54], [1.31, 0.348, 23.912], [8.947, 0.277, 18.605], [2.675, 3.848, 22.439], [3.788, 9.098, 22.153], [3.593, 3.838, 18.099], [6.51, 5.597, 21.956], [7.707, 7.402, 20.302], [5.406, 1.021, 16.055], [8.619, 5.129, 13.865], [9.368, 0.349, 23.968], [5.262, 9.098, 23.542], [7.925, 0.348, 22.442], [10.504, 3.653, 19.709], [1.323, 9.224, 19.732], [8.66, 7.481, 18.358], [2.53, 3.8, 20.235], [3.785, 2.098, 22.154], [3.789, 5.596, 22.153], [6.303, 1.942, 19.859], [6.558, 0.349, 23.914], [2.674, 0.347, 22.438], [3.686, 7.206, 18.476], [10.499, 0.598, 19.834], [9.037, 9.098, 22.159], [2.677, 7.348, 22.439], [2.204, 8.526, 18.06], [9.368, 7.345, 23.967], [1.309, 7.349, 23.911], [7.924, 3.848, 22.439], [2.262, 5.592, 18.163], [6.305, 9.241, 19.871], [1.324, 2.078, 19.782], [8.708, 3.893, 18.105], [10.374, 4.188, 9.631], [1.582, 4.941, 13.042], [0.9, 6.576, 16.387], [0.295, 7.088, 13.959], [10.454, 4.371, 16.538], [3.566, 2.102, 14.493], [1.71, 3.297, 14.63], [9.197, 7.319, 16.438], [2.048, 7.385, 11.935], [10.057, 8.932, 18.786], [4.141, 3.888, 16.164], [4.85, 2.624, 18.797], [10.155, 6.201, 18.834], [5.127, 9.824, 16.094], [7.379, 5.873, 18.197], [7.365, 7.498, 12.024], [4.692, 3.687, 11.264], [7.922, 9.337, 10.316], [9.128, 2.54, 14.782], [7.895, 3.684, 14.4], [6.723, 3.087, 13.295], [9.561, 9.869, 14.442], [8.465, 7.87, 14.412]]}, "run_times": ["melt and quench of 2 cells with the learned potential PET-MAD, 64 runs (168 atoms): 2,134 to 11,784 s each on 4 vCPUs (AMD EPYC, Intel Xeon).", "r²SCAN relaxation, 128 runs (168 atoms): 155 to 1,141 s each on 16 vCPUs (AMD EPYC, Intel Xeon).", "HSE06 single point, 4 runs (168 atoms): 984 to 2,833 s each on 16 vCPUs (AMD EPYC, Intel Xeon)."]}